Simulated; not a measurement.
{"formula": "BaNb10SiO19", "space_group": "P6_3", "property": "magnetic ground state among collinear orders", "method": {"name": "r²SCAN", "program": "dft", "known_error": "On insulators without a U in our tests, it told rightly whether a magnet has a net moment or is an antiferromagnet in 124 of 135, missed measured ordered moments by 0.4 μB on average, and gave an order to 9 of 22 that really have none. Its competing phases and elements may have used one too. Put on one zero, their energies agreed within 0.13 meV per atom in nine of ten, but about one magnetic run in fifty ended in another state."}, "notes": ["The moments are spins alone, and a site's is that within a sphere whose radius is about 0.4 of its atom's shortest bond.", "A label such as Nb2 counts that element's sites, in the structure's order."], "caution": "Some of these results are doubtful; see the notes after them.", "structure": {"cell": {"a": 7.772, "c": 14.521}, "sites": [["Ba", "2b", "1/3", "2/3", -0.0004], ["Nb", "2b", "1/3", "2/3", 0.2595], ["Nb", "6c", 0.0464, 0.8195, 0.4182], ["Nb", "6c", 0.1145, 0.639, 0.7528], ["Nb", "6c", 0.1368, 0.4503, 0.5917], ["Si", "2a", 0, 0, 0.2012], ["O", "2a", 0, 0, 0.3148], ["O", "6c", 0.0503, 0.7923, 0.9927], ["O", "6c", 0.079, 0.8508, 0.6716], ["O", "6c", 0.0953, 0.6427, 0.5101], ["O", "6c", 0.1001, 0.592, 0.1721], ["O", "6c", 0.1338, 0.4355, 0.839], ["O", "6c", 0.1587, 0.4245, 0.3292]], "relaxed_in": "r²SCAN", "starting_structure": "a calculated one from the Materials Project"}, "values": {"magnetic_order": "antiferromagnetic", "kind_of_order_is_decided_in_this_method": true, "net_moment_μB_per_formula_unit": 0.0, "site_moments_μB": {"Nb2": [0.25, -0.25]}, "list_of_orders": [{"order": "the ground state's order (spins opposed in none of the Nb2–Nb2 pairs at 2.80 Å, 2/3 at 5.21 Å and none at 7.44 Å)", "energy_meV_per_magnetic_atom": -5.0}, {"order": "spins opposed in none of the Nb2–Nb2 pairs at 2.80 Å, 2/3 at 5.21 Å and all at 7.44 Å", "energy_meV_per_magnetic_atom": -4.6}, {"order": "spins opposed in none of the Nb2–Nb2 pairs at 2.80 Å, none at 5.21 Å and all at 7.44 Å", "energy_meV_per_magnetic_atom": -0.8}, {"order": "spins opposed in none of the Nb2–Nb2 pairs at 2.80 Å, none at 5.21 Å and half at 7.44 Å", "energy_meV_per_magnetic_atom": -0.4}, {"order": "parallel spins", "energy_meV_per_magnetic_atom": 0}]}, "ground_state": {"method": "r²SCAN", "program": "dft", "energy_above_hull_meV_per_atom": 0}, "notes_on_the_results": {"notes": ["By their coarse meshes of k-points, the list's energies can be several meV off.", "Spins are parallel out to 2.80 Å, and opposed in 2/3 of the Nb2–Nb2 pairs at 5.21 Å and in 2/3 at 5.96 Å.", "This is the lowest state found from 12 collinear starts. The list's distances and energies, per magnetic atom, are from rougher runs with fewer k-points, on the structure relaxed from parallel spins. With the full k-points, and relaxed only where that promised a gain, this state lies 5.0 meV per magnetic atom below parallel spins. Relaxing this order promised next to no gain, so its structure is the one to which the parallel start relaxed. The list leaves out further states, from +22 up. The atoms that count as magnetic here are 3/10 of the Nb.", "Where a spin is spread over several atoms, as here, the gap in r²SCAN was typically about half of HSE06's in our tests."]}}